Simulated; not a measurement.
{"material": "amorphous SiO₂/largely crystalline HfO₂ with an oxide layer of 75% Ta and 25% V", "family": "dipole layers between amorphous silica and largely crystalline hafnia", "design": {"dopant": "Ta", "codopant": "V", "share": 25}, "added_cations_1e14_per_cm2": {"Ta": 5.44, "V": 1.81}, "method": "Learned potentials made this structure. NEP89 quenched the two films, and PET-MAD relaxed them, and then, with every mass set to 25 u, melted the middle of the stack at 5000 K, held it at 3200 K for 4.5 ps, cooled it to 1400 K in 9 ps and then to 100 K, and relaxed it. r²SCAN at 500 eV (PAW, Γ point, dipole correction) then relaxed it for up to 12 steps, towards 0.12 eV/Å. Atoms tagged 0 stayed where the potentials put them, and those tagged 2 moved as one body. The undoped stacks' and crystalline oxides' values were calculated beforehand in the DFT code, with the same PAW files. A threshold shift is the vacuum step of a blank, which is the same stack with a layer of HfO₂, less this stack's.", "check_against_measurements": "This method missed its check: for six elements, differences between mean shifts were 0.32 V off, where 0.25 was allowed and predicting no change gives 0.44. That supports a large change's direction, and not its size. The other quantities are unchecked. No measured shift was compared for V.", "limits": "There is no silicon channel, gate metal or fixed charge, and the layer was put at the interface by hand. The potentials have no explicit long-range electrostatics. PET-MAD's energies favour large dipoles more than r²SCAN's do, so it probably exaggerates differences between layers. The slab's free faces can set its gap. The melt's height is fixed by an assumed volume for each oxide, which the added thickness mostly repeats.", "note": "This is one small glass. Its step scatters from glass to glass by 0.6 to 1.2 V, depending on the layer, so only the mean of many is a prediction. A state's shares are as the DFT code divides it among the atoms, and another division would give other shares.", "zero_of_the_shifts": "The blank only adds HfO₂ to HfO₂, which should shift nothing, yet its vacuum step lies 0.26 ± 0.05 V from that of the stack with no layer, for an unknown cause. So the zero of these shifts is unsure by about that much, and those from the blank were mostly more negative than the measured ones. This layer's mean shift is negative from the blank and positive from the stack with no layer, so the calculation doesn't show which way it moves a threshold.", "threshold_shift_of_all_cells_V": {"mean": -0.199, "standard_error": 0.051, "cells": 126, "mean_from_the_stack_with_no_layer": 0.058}, "r2SCAN": {"vacuum_step_hafnia_less_silica_eV": -1.915, "slab_gap_eV": 2.151, "highest_filled_state_shares": {"Si": 0.0, "O": 0.96, "Hf": 0.02, "Ta": 0.01, "V": 0.0}, "lowest_empty_state_shares": {"Si": 0.0, "O": 0.26, "Hf": 0.03, "Ta": 0.0, "V": 0.7}, "threshold_shift_V": 0.289, "largest_force_left_eV_per_angstrom": 0.114, "dopants": {"Ta": {"effective_coordination_number": 5.38, "oxygen_bond_angstrom": 1.952, "share_of_its_oxygens_on_Si": 0.22, "share_of_its_oxygens_on_Hf": 0.56}, "V": {"effective_coordination_number": 4.49, "oxygen_bond_angstrom": 1.778, "share_of_its_oxygens_on_Si": 0.0, "share_of_its_oxygens_on_Hf": 0.9}}, "Si_O_Si_bridges": 44, "oxygens_on_one_Si": 8, "O_O_bonds": 0}, "structure_from_the_learned_potentials": {"cell_angstrom": [10.5, 10.5, 30.0], "elements": "Si Si O O Si O O Si O Si Si Si O O O O Si Si O O O O Si O O O O O Si O Si O O O O O Si O Si O Si O O O O O O O O O Si O Si Si Si Si O Si O O O O O Si Si O O O O O O Si O O O O O O Hf O O O O O Hf O O Hf O Hf O O Hf O O O Hf Hf O Hf Hf O O Hf O O O O Hf Hf O Hf Hf Hf O O O O Hf O O O O O O O Hf O Hf Hf O O Hf O O O O Hf Hf Hf O Hf O O O O Ta O Ta O Ta O O O O V V O O O O O O O O Ta O O Ta O Ta O", "tags": "1001111011100101110100101010010110101001110001111110100011100001001110101122122121122222211111211212222112122221212111122211111121222121212111221111111111111111111111111111", "positions_angstrom": [[5.514, 3.203, 13.04], [10.06, 7.42, 6.456], [2.42, 7.739, 7.595], [3.731, 8.243, 9.945], [2.362, 1.585, 15.143], [0.556, 3.377, 9.647], [6.054, 5.807, 9.975], [6.4, 3.985, 7.003], [5.841, 10.392, 11.047], [2.711, 1.815, 12.218], [8.041, 2.509, 11.541], [7.18, 6.887, 6.15], [9.618, 8.591, 7.508], [4.24, 2.343, 12.475], [2.889, 2.609, 8.519], [0.76, 9.746, 10.15], [0.354, 3.483, 11.267], [7.444, 4.996, 9.66], [6.654, 5.325, 6.06], [0.016, 5.003, 11.647], [2.307, 5.9, 5.799], [6.117, 7.909, 5.419], [4.902, 5.26, 10.992], [0.992, 3.598, 6.993], [4.125, 4.12, 10.161], [8.722, 7.001, 5.59], [0.154, 7.387, 10.675], [6.251, 1.048, 8.567], [8.091, 9.01, 7.873], [5.604, 4.614, 12.256], [3.432, 8.661, 8.445], [2.508, 0.969, 10.806], [2.296, 0.996, 13.59], [0.709, 1.144, 8.44], [7.621, 3.79, 10.686], [4.889, 4.062, 7.572], [9.639, 6.286, 11.254], [2.571, 5.163, 8.273], [4.986, 8.916, 6.044], [2.176, 8.375, 12.035], [1.739, 0.315, 9.479], [10.316, 9.254, 12.563], [0.806, 8.001, 5.552], [0.138, 6.085, 7.217], [6.625, 2.439, 6.422], [5.499, 0.108, 13.815], [7.983, 1.215, 10.59], [10.189, 7.874, 20.497], [9.618, 2.616, 11.899], [8.649, 6.01, 9.994], [3.607, 7.881, 11.506], [2.778, 10.134, 8.438], [0.75, 8.702, 11.355], [1.266, 2.675, 8.328], [3.678, 4.028, 8.639], [6.469, 0.862, 6.942], [3.804, 6.292, 11.539], [5.835, 9.703, 12.532], [6.931, 2.425, 12.729], [7.447, 4.266, 8.202], [7.717, 10.283, 6.886], [4.834, 8.659, 7.651], [3.55, 8.438, 5.358], [6.901, 0.28, 9.876], [1.484, 5.181, 7.047], [7.299, 7.582, 7.636], [1.712, 3.076, 12.027], [7.725, 9.471, 9.373], [9.029, 10.109, 14.8], [5.354, 0.035, 6.017], [4.734, 8.538, 12.428], [2.321, 7.546, 5.98], [1.981, 5.962, 19.375], [1.865, 3.144, 14.908], [3.593, 4.288, 24.591], [6.039, 7.782, 24.639], [10.166, 0.54, 20.25], [6.358, 6.03, 22.827], [7.475, 0.782, 23.107], [4.862, 7.707, 20.409], [3.638, 6.027, 22.63], [5.922, 1.213, 17.671], [2.376, 7.885, 20.932], [8.892, 9.53, 22.63], [7.476, 4.281, 23.113], [8.846, 7.782, 24.588], [3.592, 0.783, 24.582], [2.227, 7.779, 23.108], [6.034, 0.778, 24.632], [1.407, 3.995, 19.303], [2.054, 9.753, 19.078], [1.443, 4.168, 17.353], [0.66, 0.558, 18.175], [9.0, 4.336, 17.212], [8.84, 0.784, 24.583], [3.902, 1.51, 15.647], [1.115, 7.806, 18.942], [10.14, 6.03, 24.216], [7.75, 4.25, 20.958], [2.227, 4.281, 23.113], [4.892, 9.528, 24.21], [6.357, 2.532, 22.824], [1.112, 9.531, 22.829], [5.6, 5.144, 15.885], [5.325, 7.102, 17.519], [6.038, 4.277, 24.642], [7.36, 5.89, 15.68], [8.886, 2.535, 22.63], [4.889, 6.029, 24.218], [2.224, 0.782, 23.111], [3.637, 2.538, 22.632], [9.041, 6.07, 20.368], [7.478, 7.78, 23.112], [8.988, 9.507, 20.578], [1.108, 6.03, 22.821], [7.675, 0.856, 21.013], [5.349, 2.646, 20.041], [7.651, 7.77, 20.907], [9.203, 2.447, 20.443], [8.844, 4.288, 24.588], [3.64, 9.528, 22.626], [1.107, 2.531, 22.821], [7.773, 2.411, 19.002], [2.746, 4.067, 20.993], [5.149, 9.648, 18.987], [10.072, 6.412, 18.426], [8.056, 2.487, 16.834], [10.342, 9.169, 17.881], [10.139, 9.53, 24.218], [3.594, 6.13, 20.557], [0.789, 7.778, 24.638], [0.783, 0.782, 24.64], [4.889, 2.531, 24.217], [2.867, 2.43, 19.156], [0.787, 4.278, 24.638], [7.477, 5.99, 19.064], [3.596, 7.781, 24.581], [3.622, 9.502, 20.41], [10.138, 2.531, 24.215], [6.467, 7.938, 19.048], [10.25, 4.35, 20.492], [6.479, 4.205, 19.27], [6.363, 9.529, 22.819], [8.886, 6.032, 22.63], [7.584, 9.756, 19.114], [1.466, 0.968, 16.377], [8.948, 6.209, 16.742], [10.381, 5.664, 15.476], [6.242, 0.773, 19.448], [2.536, 0.891, 21.06], [0.411, 3.91, 15.846], [9.597, 2.649, 15.514], [6.901, 1.762, 15.404], [9.227, 7.815, 15.413], [6.322, 3.898, 17.28], [3.655, 2.244, 20.644], [3.994, 7.714, 16.554], [8.052, 7.822, 17.546], [4.073, 6.447, 15.39], [4.812, 5.165, 19.426], [2.514, 7.672, 17.398], [4.844, 0.632, 20.845], [7.286, 9.029, 12.849], [5.354, 3.748, 14.552], [4.317, 9.271, 16.003], [8.684, 9.479, 16.588], [9.127, 0.75, 17.321], [6.857, 9.686, 16.315], [8.93, 8.579, 13.619], [8.982, 6.89, 12.615], [5.541, 0.522, 15.699], [0.119, 2.442, 18.885]]}, "structure_after_r2SCAN": {"cell_angstrom": [10.5, 10.5, 30.0], "elements": "Si Si O O Si O O Si O Si Si Si O O O O Si Si O O O O Si O O O O O Si O Si O O O O O Si O Si O Si O O O O O O O O O Si O Si Si Si Si O Si O O O O O Si Si O O O O O O Si O O O O O O Hf O O O O O Hf O O Hf O Hf O O Hf O O O Hf Hf O Hf Hf O O Hf O O O O Hf Hf O Hf Hf Hf O O O O Hf O O O O O O O Hf O Hf Hf O O Hf O O O O Hf Hf Hf O Hf O O O O Ta O Ta O Ta O O O O V V O O O O O O O O Ta O O Ta O Ta O", "tags": "1001111011100101110100101010010110101001110001111110100011100001001110101122122121122222211111211212222112122221212111122211111121222121212111221111111111111111111111111111", "positions_angstrom": [[5.473, 3.064, 12.982], [10.06, 7.42, 6.456], [2.42, 7.739, 7.595], [3.735, 8.166, 9.911], [2.226, 1.293, 15.002], [0.544, 3.368, 9.644], [6.099, 5.774, 10.034], [6.4, 3.985, 7.003], [5.786, 10.366, 10.971], [2.686, 1.72, 12.148], [8.057, 2.466, 11.526], [7.18, 6.887, 6.15], [9.618, 8.591, 7.508], [4.222, 2.206, 12.39], [2.889, 2.609, 8.519], [0.776, 9.658, 10.14], [0.351, 3.416, 11.264], [7.487, 4.983, 9.665], [6.654, 5.325, 6.06], [-0.032, 4.913, 11.686], [2.307, 5.9, 5.799], [6.117, 7.909, 5.419], [4.925, 5.183, 11.0], [0.992, 3.598, 6.993], [4.186, 4.047, 10.139], [8.722, 7.001, 5.59], [0.298, 7.271, 10.742], [6.251, 1.048, 8.567], [8.091, 9.01, 7.873], [5.584, 4.516, 12.278], [3.432, 8.661, 8.445], [2.484, 0.932, 10.733], [2.233, 0.785, 13.428], [0.709, 1.144, 8.44], [7.701, 3.792, 10.709], [4.889, 4.062, 7.572], [9.676, 6.226, 11.226], [2.571, 5.163, 8.273], [4.986, 8.916, 6.044], [2.3, 8.378, 12.04], [1.702, 0.272, 9.451], [10.413, 9.16, 12.587], [0.806, 8.001, 5.552], [0.138, 6.085, 7.217], [6.625, 2.439, 6.422], [5.328, -0.119, 13.682], [7.976, 1.196, 10.552], [10.038, 7.431, 20.327], [9.638, 2.513, 11.896], [8.716, 5.995, 9.934], [3.666, 7.762, 11.456], [2.778, 10.134, 8.438], [0.852, 8.633, 11.367], [1.266, 2.675, 8.328], [3.678, 4.028, 8.639], [6.469, 0.862, 6.942], [3.753, 6.167, 11.487], [5.854, 9.587, 12.398], [6.919, 2.342, 12.684], [7.447, 4.266, 8.202], [7.717, 10.283, 6.886], [4.834, 8.659, 7.651], [3.55, 8.438, 5.358], [6.889, 0.263, 9.852], [1.484, 5.181, 7.047], [7.299, 7.582, 7.636], [1.721, 3.014, 12.002], [7.726, 9.455, 9.371], [8.962, 9.916, 14.829], [5.354, 0.035, 6.017], [4.943, 8.271, 12.27], [2.321, 7.546, 5.98], [1.807, 5.554, 19.154], [1.754, 2.85, 14.778], [3.431, 3.853, 24.338], [5.876, 7.348, 24.386], [10.022, 0.178, 20.1], [6.196, 5.596, 22.574], [7.313, 0.348, 22.854], [4.682, 7.256, 20.142], [3.475, 5.592, 22.378], [5.628, 0.844, 17.516], [2.213, 7.463, 20.688], [8.73, 9.095, 22.377], [7.314, 3.847, 22.86], [8.684, 7.348, 24.335], [3.43, 0.348, 24.329], [2.065, 7.345, 22.856], [5.872, 0.343, 24.379], [1.254, 3.589, 19.065], [1.932, 9.33, 18.837], [1.272, 3.847, 17.144], [0.528, 0.196, 17.998], [8.962, 4.022, 16.934], [8.678, 0.35, 24.33], [3.749, 1.222, 15.543], [0.968, 7.402, 18.756], [9.978, 5.595, 23.963], [7.586, 3.8, 20.728], [2.065, 3.847, 22.86], [4.73, 9.093, 23.957], [6.195, 2.098, 22.572], [0.95, 9.096, 22.576], [5.49, 4.921, 15.793], [5.133, 6.695, 17.28], [5.875, 3.843, 24.389], [7.263, 5.565, 15.45], [8.724, 2.101, 22.378], [4.727, 5.594, 23.965], [2.062, 0.348, 22.858], [3.474, 2.104, 22.379], [8.883, 5.667, 20.138], [7.316, 7.345, 22.859], [8.872, 9.098, 20.284], [0.946, 5.595, 22.569], [7.506, 0.408, 20.758], [5.194, 2.224, 19.849], [7.486, 7.424, 20.647], [9.034, 2.06, 20.217], [8.682, 3.853, 24.335], [3.478, 9.093, 22.373], [0.945, 2.096, 22.568], [7.617, 2.019, 18.762], [2.578, 3.633, 20.754], [5.038, 9.223, 18.815], [9.894, 6.063, 18.198], [8.008, 2.173, 16.587], [10.098, 8.83, 17.891], [9.977, 9.095, 23.965], [3.433, 5.69, 20.304], [0.626, 7.343, 24.385], [0.621, 0.348, 24.387], [4.727, 2.096, 23.964], [2.714, 2.017, 18.907], [0.625, 3.844, 24.386], [7.269, 5.58, 18.913], [3.434, 7.346, 24.328], [3.473, 9.07, 20.178], [9.976, 2.096, 23.962], [6.32, 7.532, 18.815], [10.078, 3.962, 20.238], [6.306, 3.782, 19.047], [6.201, 9.094, 22.566], [8.724, 5.598, 22.377], [7.472, 9.389, 18.778], [1.316, 0.612, 16.189], [8.855, 5.909, 16.464], [10.27, 5.389, 15.189], [6.072, 0.376, 19.24], [2.356, 0.462, 20.804], [0.251, 3.628, 15.615], [9.494, 2.313, 15.236], [6.762, 1.431, 15.281], [9.124, 7.6, 15.293], [6.292, 3.58, 17.067], [3.486, 1.813, 20.407], [3.792, 7.385, 16.319], [7.86, 7.409, 17.352], [3.957, 6.204, 15.102], [4.605, 4.699, 19.145], [2.293, 7.254, 17.136], [4.658, 0.225, 20.627], [7.383, 9.115, 12.681], [5.228, 3.5, 14.508], [4.12, 8.966, 15.855], [8.474, 9.162, 16.538], [9.024, 0.444, 17.185], [6.671, 9.332, 16.12], [8.938, 8.521, 13.519], [8.936, 6.838, 12.536], [5.366, 0.221, 15.571], [-0.029, 2.054, 18.677]]}, "run_times": ["melt and quench of 2 cells with the learned potential PET-MAD, 64 runs (172 atoms): 2,149 to 5,078 s each on 4 vCPUs (AMD EPYC, Intel Xeon).", "r²SCAN relaxation, 128 runs (172 atoms): 144 to 738 s each on 16 vCPUs (AMD EPYC, Intel Xeon).", "HSE06 single point, 4 runs (172 atoms): 580 to 1,245 s each on 16 vCPUs (AMD EPYC, Intel Xeon)."]}